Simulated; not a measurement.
{"formula": "YSc2Mg2", "space_group": "Cmcm", "property": "relaxed structure and formation energy", "method": {"name": "r²SCAN", "program": "dft", "known_error": "On alloys and other crystals with few anions or none in our tests, it missed measured formation enthalpies by 0.05 eV per atom and volumes by 1.5% on average. Its competing phases and elements may have used any of our builds. Put on one zero, their energies agreed within 0.13 meV per atom in nine of ten, but about one magnetic run in fifty ended in another state."}, "notes": ["A learned potential took the relaxation's first steps, and DFT finished it. No distortion of lower symmetry was looked for, except any that an order of spins or orbitals brings, so the crystal may be unstable against one.", "The hull is built from a list of measured and predicted phases of these elements, in the same method. Most of those were relaxed by a learned potential and then loosely by DFT, which in a few left the potential's cell as it was.", "In our tests the cohesive energies of 22 transition metals missed by 0.4 eV per atom on average, and a compound carries its elements' errors in proportion.", "The states at the Fermi level are averaged over about 0.1 eV.", "A label such as Sc1 counts that element's sites, in the structure's order.", "The formation energy is relative to hcp Y (ferromagnetic in r²SCAN, unlike the real metal; the moments lower that metal by about 40 meV per Y atom), hcp Sc (ferromagnetic in r²SCAN, unlike the real metal; the moments lower that metal by about 40 meV per Sc atom) and hcp Mg.", "Our list of phases has no other structure of this formula, so none was compared."], "caution": "Some of these results are doubtful; see the notes after them.", "values": {"formation_energy_eV_per_atom": -0.031, "energy_above_hull_meV_per_atom": 34, "cohesive_energy_eV_per_atom": 3.15, "band_gap_eV": 0.0, "states_at_fermi_level_per_eV_per_atom": 0.98, "unenhanced_sommerfeld_coefficient_mJ_per_K2_per_mol_of_atoms": 2.32, "density_g_per_cm3": 2.97, "volume_Å3_per_atom": 25.39, "magnetic_order": "ferromagnetic", "kind_of_order_is_decided_in_this_method": false, "net_moment_μB_per_formula_unit": 1.28, "dimensions_of_bonding": 3, "is_polar": false, "nearest_neighbours_Å": {"Sc–Mg": 3.11, "Y–Mg": 3.22}, "neighbours": {"Y": "6 Mg (4 at 3.22 and 2 at 3.31 Å), 4 Sc (2 at 3.44 and 2 at 3.47 Å) and 2 Y at 3.54 Å", "Sc1": "2 Mg at 3.16 Å, 6 Sc (4 at 3.27 and 2 at 3.54 Å) and 4 Y (2 at 3.44 and 2 at 3.47 Å) [anticuboctahedron]", "Sc2": "8 Mg (2 at 3.11, 2 at 3.12 and 4 at 3.20 Å) and 4 Sc (2 at 3.54 and 2 at 3.59 Å)", "Mg1": "4 Sc (2 at 3.11 and 2 at 3.16 Å), 4 Y at 3.22 Å and 4 Mg (2 at 3.54 and 2 at 3.58 Å) [distorted anticuboctahedron]", "Mg2": "6 Sc (2 at 3.12 and 4 at 3.20 Å), 2 Y at 3.31 Å and 4 Mg (2 at 3.54 and 2 at 3.58 Å)"}, "lowest_mixture_of_other_formulas": [{"formula": "YMg2", "space_group": "P6_3/mmc", "share_of_atoms": 0.6, "formation_energy_eV_per_atom": -0.108, "structure_is_from": "the Materials Project"}, {"formula": "Sc", "share_of_atoms": 0.4}], "energy_above_that_mixture_meV_per_atom": 34}, "structure": {"cell": {"a": 3.543, "b": 26.965, "c": 5.315}, "sites": [["Y", "4c", 0, 0.1541, 0.25], ["Sc", "4c", 0, 0.7633, 0.25], ["Sc", "4c", 0, 0.9552, 0.25], ["Mg", "4c", 0, 0.3604, 0.25], ["Mg", "4c", 0, 0.5505, 0.25]], "relaxed_in": "r²SCAN", "before_relaxation": {"source": "a calculated one from the Alexandria database", "space_group": "Cmcm", "cell": {"a": 3.585, "b": 26.809, "c": 5.242}, "sites": [["Y", "4c", 0, 0.1527, 0.25], ["Sc", "4c", 0, 0.7621, 0.25], ["Sc", "4c", 0, 0.9545, 0.25], ["Mg", "4c", 0, 0.3594, 0.25], ["Mg", "4c", 0, 0.5496, 0.25]]}}, "notes_on_the_results": {"notes": ["The relaxed crystal is itself among the listed phases, one from Alexandria.", "The magnetic order is undecided, since the lowest states are too close to rank with confidence. DFT often gives a metal weak moments that the real one lacks, so this one's may not be real."]}, "run_times": {"relaxation_and_ground_state": ["The learned potential PET-MAD, first guess at the structure, which DFT may not use (10 atoms): 16 s on 4 vCPUs (AMD EPYC).", "r²SCAN single point, 2 runs (10 atoms): 15 s (288 k-points, light settings) and 23 s (60 k-points, spin-polarised) on 4 vCPUs (AMD EPYC).", "r²SCAN single point, 43 runs (spin-polarised): from 13 s (10 atoms, 288 k-points, light settings) to 65 s (20 atoms, 144 k-points, light settings) on 16 vCPUs (AMD EPYC), summing to 24 min.", "r²SCAN relaxation, 5 runs (spin-polarised): from 33 s (10 atoms, 288 k-points, 5 steps) to 82 s (20 atoms, 144 k-points, 5 steps) on 16 vCPUs (AMD EPYC), summing to 5.1 min.", "r²SCAN single point with band energies (10 atoms, 450 k-points, bands at 176 k-points, spin-polarised): 37 s on 16 vCPUs (AMD EPYC).", "Together these used 8.0 vCPU-hours."]}}